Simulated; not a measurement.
{"formula": "Sr2MgSbO6", "space_group": "R-3", "property": "electric field gradients and quadrupole couplings", "method": {"name": "r²SCAN", "program": "dft", "known_error": "In our tests on 74 crystals, none a known magnet or with a U, 83 quadrupole couplings lay typically 10% from the measured ones, but small ones can be far off, and in four salts with nearly degenerate d orbitals Fe's Mössbauer splittings were mostly 1.6 to 3 times too large."}, "notes": ["The gradients are for atoms at rest. Vzz is the tensor's principal value of largest size. A coupling is the size of eQVzz/h, for the isotope's tabulated quadrupole moment Q (Stone, IAEA, INDC(NDS)-0833, 2021).", "Spin–orbit coupling is left out, which can move the gradients at and beside Sb. In our tests it moved some heavy elements' by next to nothing, and Bi's in Bi₂Se₃ by over half.", "The gradients are those of the magnetic state, whose order, uneven filling of the orbitals or slight distortion can give a site a gradient or an asymmetry that the structure's symmetry forbids. Where it makes a site's atoms differ, the largest is given. An NQR line leaves out the hyperfine field of that order, which would split it.", "The remaining notes are on the crystal's structure and ground state.", "r²SCAN can give a metal moments that are too large, or that the real one lacks, and can choose the wrong order."], "caution": "Some of these results are doubtful; see the notes after them.", "structure": {"cell": {"a": 5.663, "c": 13.779}, "sites": [["Sr", "6c", 0, 0, 0.2499], ["Mg", "3a", 0, 0, 0], ["Sb", "3b", 0, 0, 0.5], ["O", "18f", 0.0071, 0.4711, 0.2485]], "relaxed_in": "r²SCAN", "starting_structure": "a calculated one from the Alexandria database"}, "values": {"sites": {"Sr": {"Vzz_1e21_V_per_m2": 1.17, "asymmetry": 0.01, "isotope": "87Sr", "quadrupole_coupling_size_MHz": 8.6, "highest_NQR_line_MHz": 1.43}, "Mg": {"Vzz_1e21_V_per_m2": 0.09, "asymmetry": 0.01, "isotope": "25Mg", "quadrupole_coupling_size_MHz": 0.431, "highest_NQR_line_MHz": 0.129}, "Sb": {"Vzz_1e21_V_per_m2": 0.39, "asymmetry": 0.0, "Vzz_axis": "along c", "isotope": "121Sb", "quadrupole_coupling_size_MHz": 5.11, "highest_NQR_line_MHz": 1.53}, "O": {"Vzz_1e21_V_per_m2": 4.59, "asymmetry": 0.11, "isotope": "17O", "quadrupole_coupling_size_MHz": 2.84, "highest_NQR_line_MHz": 0.851}}}, "ground_state": {"method": "r²SCAN", "program": "dft", "energy_above_hull_meV_per_atom": 36, "magnetic_order": "ferromagnetic"}, "notes_on_the_results": {"notes": ["By Löwdin's projections, Sb's p orbital along the axis of Vzz holds 0.60 electrons, and the two across it 0.60 each on average. These counts move charge from anions to cations, so they compare only between sites with like neighbours, and to about 0.03 electron. In our tests an imbalance of under 0.2 electron followed the gradient poorly.", "At Sr, Mg and O, a coarser mesh of k-points may change the gradient by up to a quarter, or by 0.04 × 10²¹ V/m² where it is small.", "The remaining notes are on the crystal's structure and ground state.", "The crystal's relaxation began in space group P-1 with 10 atoms in the primitive cell, and ended within 0.03 Å of the higher symmetry of space group R-3.", "The crystal's carriers and moments are those of holes in its anions' p bands. A functional without exact exchange spreads such holes too far, and so can a hybrid on the same symmetric structure. A real crystal would probably trap them, on single anions or in bonds between two, and not be a magnetic metal."]}, "run_times": {"this_property": ["r²SCAN single point with electric field gradients, 2 runs (10 atoms, spin-polarised): 70 s (11×11×11 k-mesh) and 3.5 min (15×15×15 k-mesh) on 16 vCPUs (AMD EPYC).", "r²SCAN single point (10 atoms, 9×9×9 k-mesh, spin-polarised): 71 s on 16 vCPUs (AMD EPYC).", "Together these used 94 vCPU-minutes."]}}